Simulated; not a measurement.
{"formula": "HgZnS2", "space_group": "R3m", "property": "orbital make-up of the electronic states", "method": {"name": "r²SCAN, with Löwdin's projections of the states", "program": "our DFT code", "known_error": "In our tests on 61 crystals, our DFT code and VASP agreed within 0.05 eV on a centre and 1 point on a share nine times in ten, but another choice of orbitals often changes a share by 10 to 60% of itself, and typically moves a centre by 0.1 eV, or by 0.3 for an early metal's d and 0.7 for a metal's p."}, "notes": ["Our DFT code projects the states on free atoms' orbitals, made orthogonal by Löwdin's method, and our own script averages over energy, so counts and shares are approximate.", "A shell's centre is the mean energy of the middle 80% of its filled states, over all its element's atoms, and its marks are the means around their 10% and 90% points. Its count includes its share of the bonds, so a formally empty shell has one too.", "In our tests against measurement (in arXiv:1505.05245 and arXiv:2007.11150), r²SCAN put the d states of Zn and Cd 1.6 to 3.2 eV too high.", "Energies are from the valence-band top, and states are counted down to −17 eV. A shell may have gaps between its marks, so its centre is a mean and needn't be a level. Weight in a distant band can pull a mark far out, and the centre too.", "The shares of the highest filled and the lowest empty state are means over any states that are degenerate with them. Those within 0.3 eV can differ, since a flatter band nearby can outweigh that state.", "These states are calculated without spin–orbit coupling, which would split Hg 5d."], "caution": "Some of these results are doubtful; see the notes after them.", "values": {"filled_shells": {"Hg 5d": {"electrons_per_atom": 10.0, "centre_eV": -6.5, "lower_mark_eV": -7.0, "upper_mark_eV": -4.6}, "Zn 3d": {"electrons_per_atom": 10.0, "centre_eV": -6.59, "lower_mark_eV": -6.9, "upper_mark_eV": -5.8}, "S 3p": {"electrons_per_atom": 5.1, "centre_eV": -2.87, "lower_mark_eV": -6.4, "upper_mark_eV": -0.9}}, "shares_within_0.3_eV_of_the_valence_band_top_percent": {"S 3p": 85, "Hg 5d": 11, "Zn 3d": 1, "the rest": 2}, "shares_within_0.3_eV_of_the_conduction_band_bottom_percent": {"S 3p": 15, "Hg 5d": 1, "the rest": 84}, "shares_of_the_highest_filled_state_percent": {"S 3p": 86, "Hg 5d": 11, "Zn 3d": 2, "the rest": 1}, "shares_of_the_lowest_empty_state_percent": {"S 3p": 5, "the rest": 95}}, "structure": {"cell": {"a": 3.974, "c": 19.831}, "sites": [["Hg", "3a", 0, 0, 0], ["Zn", "3a", 0, 0, 0.4956], ["S", "3a", 0, 0, 0.1272], ["S", "3a", 0, 0, 0.6123]], "relaxed_in": "r²SCAN", "starting_structure": "a calculated one from the Materials Project"}, "ground_state": {"method": "r²SCAN", "program": "our DFT code", "energy_above_hull_meV_per_atom": 53, "magnetic_order": "none"}, "notes_on_the_results": {"notes": ["The rest of the states lies in shells that aren't named, such as most elements' outer s, or in no orbital, as between the atoms. At the conduction-band bottom it is so large that the named shells are a poor description. Most metals' empty p shells aren't projected on, so their neighbours' counts and shares take in part of that weight.", "The remaining notes are on the crystal's structure and ground state.", "Another structure of this formula, one built by analogy in space group P-4m2, lies 20 meV per atom below the crystal.", "Without spin–orbit coupling, a narrow gap in r²SCAN of a compound of Sb, Te, Hg or Tl can be too wide as well as too narrow."]}, "run_times": {"this_property": ["Our DFT code, r²SCAN single point with density of states (4 atoms, 9×9×9 k-mesh, 16×16×16 k-mesh for the density of states): 35 s on 4 vCPUs (AMD EPYC)."]}}